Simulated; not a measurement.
{"formula": "C2H6Se2", "space_group": "Fdd2", "property": "refractive index and optical absorption", "method": {"name": "r²SCAN+rVV10 by independent particles, moved to HSE06's gap, without excitons, local fields, phonons or spin–orbit coupling", "program": "dft", "known_error": "In our tests on three crystals of molecules or rare-gas atoms the refractive index was 6 to 9% too high, partly because their relaxed cells are denser than the measured ones."}, "notes": ["Local fields, which are strong in a molecule or a molecular ion, would lower the index most along its bonds, and can halve the birefringence.", "The onsets rest on HSE06's gap, which is too narrow in such crystals, and leave out excitons, which lower a real edge and so take back much of that error, or reverse it. In our two tests, that gap lay 0.3 and 0.4 eV above the measured edge of absorption.", "Coordinates of k are in the reciprocal axes of the conventional cell.", "The remaining notes are on the crystal's structure and ground state.", "In a crystal of molecules, the gap in r²SCAN+rVV10 was typically 35 to 45% narrower than by G₀W₀ in our tests."], "values": {"refractive_index_at_long_wavelengths": 1.92, "electronic_permittivity": 3.68, "refractive_index_at_589_nm": 2.0, "refractive_index_at_589_nm_by_polarisation": {"along a": 1.82, "along b": 2.32, "along c": 1.82}, "birefringence_at_long_wavelengths": 0.386, "birefringence_at_589_nm": 0.499, "abbe_number": 13, "onset_of_direct_absorption_at_1_per_μm_eV": 3.06, "onset_above_band_gap_eV": 0.0, "onset_of_direct_absorption_at_10_per_μm_eV": 3.41, "direct_absorption_at_589_nm_per_μm": 0, "efficiency_of_an_ideal_solar_cell_0.5_μm_thick_by_direct_absorption_percent": 4.0}, "structure": {"cell": {"a": 17.396, "b": 21.96, "c": 5.122}, "sites": [["C", "16b", 0.0428, 0.0952, 0], ["C", "16b", 0.0691, 0.2375, 0.5074], ["H", "16b", 0.0091, 0.3836, 0.4232], ["H", "16b", 0.0133, 0.2192, 0.562], ["H", "16b", 0.0348, 0.0461, 1.0158], ["H", "16b", 0.0586, 0.1135, 0.1899], ["H", "16b", 0.0683, 0.2871, 0.5165], ["H", "16b", 0.0859, 0.2227, 0.3129], ["Se", "16b", 0.1034, 0.4613, 0.0108], ["Se", "16b", 0.1274, 0.1062, 0.7516]], "relaxed_in": "r²SCAN+rVV10", "starting_structure": "a calculated one from the Materials Project"}, "ground_state": {"method": "r²SCAN+rVV10", "program": "dft", "energy_above_hull_meV_per_atom": 94, "magnetic_order": "none"}, "notes_on_the_results": {"notes": ["Every transition is moved up by 0.76 eV, which makes the least direct gap 3.06 eV, as in HSE06. That is also its band gap.", "The transition across r²SCAN+rVV10's least direct gap, at the zone-boundary point k = (0.5, 0.5, 0.5), is weak: its Kane energy 2|p|²/m is 0.82 eV, as a mean over polarisations (0.02 along a, 2.2 along b and 0.19 along c). The first transition at that point whose mean Kane energy is 1 eV or more lies 2.23 eV higher.", "Some polarisation reaches 1 per μm at 3.06 eV, and at 3.25 eV all of them do, a spread of 0.19 eV. By axis, it is first reached at 3.25 eV along a, 3.06 eV along b and 3.06 eV along c.", "Up to 10 eV, the mean ε₂, smoothed by 0.1 eV, has peaks of 1.4 at 3.6 eV, 4.2 at 5.5 eV and 5.4 at 9.1 eV.", "Sunlight (AM1.5G) offers 1.6 mA/cm² above the band gap of 3.06 eV, of which a film 500 nm thick on a mirror, with no reflection at its front, absorbs 1.6. With only the radiative loss of a perfect absorber with that gap, a film's efficiency would be 4.0%."]}, "run_times": {"this_property": ["HSE06 single point (40 atoms, 24 k-points): 46 s on 16 vCPUs (Intel Xeon).", "r²SCAN+rVV10 single point with independent-particle optics (40 atoms, 40 k-points, 202 bands, k·p interpolation between the k-points): 52 s on 16 vCPUs (Intel Xeon).", "r²SCAN+rVV10 single point with independent-particle optics (40 atoms, 40 k-points, 1 k-point for the optics, 55 empty bands): 56 s on 16 vCPUs (Intel Xeon).", "Together these used 41 vCPU-minutes."]}}